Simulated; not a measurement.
{"formula": "Ba2Pu2O7", "space_group": "Imma", "property": "relaxed structure and formation energy", "method": {"name": "r²SCAN+U (U = 1 eV on Pu)", "program": "dft", "known_error": "On 18 oxides and halides of Np and Pu in our tests, each left out of the fit of its elements' energies, it missed measured formation enthalpies by 0.04 eV per atom on average, but, partly against estimated enthalpies, it put some halides 0.05 to 0.27 too low."}, "notes": ["A learned potential took the relaxation's first steps, and DFT finished it. No distortion of lower symmetry was looked for, except any that an order of spins or orbitals brings, so the crystal may be unstable against one.", "The values with spin–orbit coupling rest on a further run, with no atom moved and the spins started along c. All the others leave it out.", "The hull is built from a list of measured and predicted phases of these elements, in the same method. Most of those were relaxed by a learned potential and then loosely by DFT, which in a few left the potential's cell as it was.", "The energies of the metals with a U, and of O₂, F₂ and Cl₂, each have a shift that is fitted to measured formation enthalpies.", "The density takes Pu's mass number as 244.", "A label such as Ba1 counts that element's sites, in the structure's order.", "The formation energy is relative to bcc Ba, Pu's fitted energy and O₂'s fitted energy.", "Our list of phases has no other structure of this formula, so none was compared.", "The moments on plutonium are the spins alone, without the orbital moment, which opposes the spin and is usually as large or larger. The real moments on plutonium, and their order, may be quite different, or they may vanish.", "Plutonium has no stable isotope, so this crystal is radioactive.", "The formation energy isn't corrected for spin–orbit coupling.", "In our tests on NpO₂ and PuO₂, the gap in r²SCAN+U was 0.9 to 1.4 eV too narrow (against the measured gaps in McCleskey et al., J. Appl. Phys. 113, 013515, 2013).", "r²SCAN+U can choose the wrong magnetic order, or give one to a crystal that really has none."], "caution": "Some of these results are doubtful; see the notes after them.", "structure": {"cell": {"a": 8.15, "b": 11.232, "c": 8.161}, "sites": [["Ba", "4a", 0, 0, 0], ["Ba", "4c", 0.25, 0.25, 0.25], ["Pu", "4b", 0, 0, 0.5], ["Pu", "4d", 0.25, 0.25, 0.75], ["O", "4e", 0, 0.25, 0.8407], ["O", "8h", 0, 0.0931, 0.2863], ["O", "16j", 0.2061, 0.1189, 0.5664]], "relaxed_in": "r²SCAN+U (U = 1 eV on Pu)", "before_relaxation": {"source": "a calculated one from the Alexandria database", "space_group": "Imma", "cell": {"a": 8.135, "b": 11.327, "c": 8.235}, "sites": [["Ba", "4a", 0, 0, 0], ["Ba", "4c", 0.25, 0.25, 0.25], ["Pu", "4b", 0, 0, 0.5], ["Pu", "4d", 0.25, 0.25, 0.75], ["O", "4e", 0, 0.25, 0.8428], ["O", "8h", 0, 0.0922, 0.2868], ["O", "16j", 0.2028, 0.1189, 0.5672]]}}, "values": {"formation_energy_eV_per_atom": -3.186, "energy_above_hull_meV_per_atom": 7, "band_gap_eV": 1.34, "gap_is_direct": true, "least_direct_gap_eV": 1.34, "density_g_per_cm3": 7.78, "volume_Å3_per_atom": 16.98, "magnetic_order": "ferromagnetic", "kind_of_order_is_decided_in_this_method": true, "net_moment_μB_per_formula_unit": 6.0, "band_gap_with_spin_orbit_eV": 1.34, "dimensions_of_bonding": 3, "is_polar": false, "nearest_neighbours_Å": {"Pu–O": 2.03, "Ba–O": 2.56}, "neighbours": {"Ba1": "8 O (2 at 2.56, 4 at 2.80 and 2 at 3.09 Å) [BaO₈ hexagonal bipyramid]", "Ba2": "8 O (4 at 2.71 and 4 at 2.99 Å)", "Pu1 and Pu2": "6 O at 2.03 to 2.21 Å [PuO₆ octahedron, angles 81 to 99°]", "O1 and O3": "2 Pu at 2.13 to 2.21 Å (136 to 140° apart) and 2 Ba at 2.80 to 3.09 Å", "O2": "1 Pu at 2.03 Å and 3 Ba (1 at 2.56 and 2 at 2.71 Å)"}, "lowest_mixture_of_other_formulas": [{"formula": "Ba2PuO5", "space_group": "C2/c", "share_of_atoms": 0.727, "formation_energy_eV_per_atom": -3.037, "structure_is_from": "Alexandria"}, {"formula": "PuO2", "space_group": "Fm-3m", "share_of_atoms": 0.273, "formation_energy_eV_per_atom": -3.613, "structure_is_from": "the Materials Project"}], "energy_above_that_mixture_meV_per_atom": 7}, "notes_on_the_results": {"notes": ["Through its 8 O, Ba1 shares edges with 4 Ba and 6 Pu, and corners with 2 Ba and 2 Pu. Through its 8 O, Ba2 shares edges with 6 Ba and 6 Pu. Through its 6 O, Pu1 shares edges with 6 Ba, and corners with 2 Ba and 4 Pu (Pu–O–Pu 136°). Through its 6 O, Pu2 shares edges with 6 Ba, and corners with 6 Pu (Pu–O–Pu 136 to 140°).", "The relaxed crystal is itself among the listed phases, one built by analogy with a form of Ba₂U₂O₇.", "Occupations of the f shells' natural orbitals, out of 1 for each spin, with U = 1 eV on Pu: Pu1, majority 0.99, 0.98 × 2, 0.43, 0.27, 0.25, 0.03 and minority 0.27, 0.18, 0.16, 0.08, 0.07, 0.05, 0.00; Pu2, majority 0.98 × 3, 0.34 × 2, 0.28, 0.00 and minority 0.21 × 2, 0.18, 0.07 × 2, 0.06, 0.00. These 5f orbitals are found without spin–orbit coupling, which would mix them, so the real states are combinations of them.", "The electrons with a U may settle in several states, and this is the lowest that a search found in this cell.", "The band gap is direct, at Γ. Both edges of the gap belong to the majority spin. The conduction bands are as low at the zone-boundary point k = (0, 0.5, 0.5), to within 0.01 eV. Here k is in the reciprocal axes of the conventional cell."]}, "run_times": {"relaxation_and_ground_state": ["The learned potential PET-OMat, first guess at the structure, which DFT may not use (22 atoms): 8 s on 4 vCPUs (AMD EPYC).", "r²SCAN+U single point, 15 runs: from 44 s (22 atoms, 16 k-points, light settings) to 3.9 min (44 atoms, 8 k-points, spin-polarised, light settings) on 4 vCPUs (Intel Xeon), summing to 33 min.", "r²SCAN+U single point, 8 runs (spin-polarised): from 38 s to 4.2 min (both of those: 44 atoms, 16 k-points, light settings) on 16 vCPUs, summing to 15 min.", "r²SCAN+U search for the lowest filling of the orbitals, 2 runs (22 atoms, 2×2×2 k-mesh, spin-polarised, light settings): 60 s to 13 min each on 4 vCPUs (Intel Xeon).", "r²SCAN+U relaxation (22 atoms, 3×3×3 k-mesh, spin-polarised, 8 steps): 4.7 min on 16 vCPUs (Intel Xeon).", "r²SCAN+U single point with band energies, 3 runs (22 atoms, spin-polarised): from 19 s (16 k-points, bands at 13 k-points) to 4.2 min (128 k-points, bands at 21 k-points) on 16 vCPUs, summing to 5.3 min.", "r²SCAN+U+SOC single point with band energies (22 atoms, 16 k-points, bands at 13 k-points): 2.3 min on 16 vCPUs (AMD EPYC).", "Together these used 10 vCPU-hours."]}}